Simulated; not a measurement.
{"formula": "Y2TaMnSi2", "space_group": "P-4m2", "property": "magnetic ground state among collinear orders", "method": {"name": "r²SCAN", "program": "dft", "known_error": "On metals of V to Ni other than oxides and halides in our tests, it told rightly whether a magnet has a net moment or is an antiferromagnet in 82 of 96, made strong magnets' net moments 14% too large on average, and gave moments to 13 of 22 that have no magnetic order. Its competing phases and elements may have used any of our builds. Put on one zero, their energies agreed within 0.13 meV per atom in nine of ten, but about one magnetic run in fifty ended in another state."}, "notes": ["The moments are spins alone, and a site's is that within a sphere whose radius is about 0.4 of its atom's shortest bond.", "The values with spin–orbit coupling rest on a further run, with no atom moved and the spins started along c. All the others leave it out.", "The polarisation is averaged over about 0.1 eV.", "Moments that are too large can reverse the polarisation's sign, as they do in iron.", "In our tests r²SCAN made most magnetic metals' net moments too large, a few by over half. A weak moment can be several times too large, and even a large one may not be real."], "caution": "Some of these results are doubtful; see the notes after them.", "structure": {"cell": {"a": 3.971, "c": 7.556}, "sites": [["Y", "2g", 0, 0.5, 0.3463], ["Ta", "1a", 0, 0, 0], ["Mn", "1b", 0.5, 0.5, 0], ["Si", "2g", 0, 0.5, 0.7718]], "relaxed_in": "r²SCAN", "starting_structure": "a calculated one from the Open Quantum Materials Database"}, "values": {"magnetic_order": "ferromagnetic", "kind_of_order_is_decided_in_this_method": true, "net_moment_μB_per_formula_unit": 3.27, "magnetisation_T": 0.32, "site_moments_μB": {"Y": 0.12, "Ta": -0.35, "Mn": 3.18, "Si": -0.05}, "spin_polarisation_at_fermi_level_percent": 19, "with_spin_orbit": {"sizes_of_spin_moments_μB": {"Ta": 0.33, "Mn": 3.17}, "net_spin_moment_μB_per_formula_unit": 3.3}, "without_it_on_the_same_k_points": {"sizes_of_spin_moments_μB": {"Ta": 0.34, "Mn": 3.17}, "net_spin_moment_μB_per_formula_unit": 3.3}, "list_of_orders": [{"order": "parallel spins", "energy_meV_per_magnetic_atom": 0}, {"order": "spins opposed in none of the Mn–Mn pairs at 3.97 Å and half at 7.56 Å", "energy_meV_per_magnetic_atom": 52}, {"order": "spins opposed in none of the Mn–Mn pairs at 3.97 Å and all at 7.56 Å", "energy_meV_per_magnetic_atom": 93}, {"order": "spins opposed in half of the Mn–Mn pairs at 3.97 Å and none at 7.56 Å", "energy_meV_per_magnetic_atom": 163}, {"order": "spins opposed in all of the Mn–Mn pairs at 3.97 Å and none at 7.56 Å", "energy_meV_per_magnetic_atom": 202}]}, "ground_state": {"method": "r²SCAN", "program": "dft", "energy_above_hull_meV_per_atom": 62}, "notes_on_the_results": {"notes": ["By their coarse meshes of k-points, the list's energies can be several meV off.", "The opposed moments on Ta are too small to count in the order's name, and over 0.5 μB they would make it ferrimagnetic.", "This is the lowest state found from eight collinear starts. The list's distances and energies, per Mn, are from rougher runs with fewer k-points, on the structure relaxed from parallel spins. With the two compared states relaxed and with the full k-points, the best other state of short period (spins opposed in none of the pairs at 3.97 Å and all at 7.56 Å) lies 88 meV per Mn higher. An order that turns over less often, as with two layers up and two down, or unevenly, as with one spin in four, lies closer to parallel spins, at +52 meV per Mn in the rougher runs, but isn't counted as the best other state. The list leaves out further states, from +197 up."]}}